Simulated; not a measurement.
{"formula": "Sr3CrV2O9", "space_group": "P-3m1", "property": "relaxed structure and formation energy", "method": {"name": "r²SCAN+U (U = 1 eV on Cr and 1 eV on V)", "program": "dft", "known_error": "On oxides and halides with a U in our tests, it missed measured formation enthalpies by 0.03 eV per atom and volumes by 1% on average. Its competing phases and elements may have used any of our builds. Put on one zero, their energies agreed within 0.13 meV per atom in nine of ten, but about one magnetic run in fifty ended in another state."}, "notes": ["A learned potential took the relaxation's first steps, and DFT finished it. No distortion of lower symmetry was looked for, except any that an order of spins or orbitals brings, so the crystal may be unstable against one.", "The hull is built from a list of measured and predicted phases of these elements, in the same method. Most of those were relaxed by a learned potential and then loosely by DFT, which in a few left the potential's cell as it was.", "The energies of the metals with a U, and of O₂, F₂ and Cl₂, each have a shift that is fitted to measured formation enthalpies.", "The states at the Fermi level are averaged over about 0.1 eV.", "A label such as Sr1 counts that element's sites, in the structure's order.", "The formation energy is relative to fcc Sr (ferromagnetic in r²SCAN, unlike the real metal; the moments lower that metal by about 8 meV per Sr atom), Cr's fitted energy, V's fitted energy and O₂'s fitted energy.", "Our list of phases has no other structure of this formula, so none was compared.", "r²SCAN+U can choose the wrong magnetic order, or give one to a crystal that really has none."], "caution": "Some of these results are doubtful; see the notes after them.", "structure": {"cell": {"a": 5.429, "c": 6.656}, "sites": [["Sr", "1a", 0, 0, 0], ["Sr", "2d", "1/3", "2/3", 0.3328], ["Cr", "1b", 0, 0, 0.5], ["V", "2d", "1/3", "2/3", 0.8287], ["O", "3e", 0.5, 0, 0], ["O", "6i", 0.1698, 0.8302, 0.6716]], "relaxed_in": "r²SCAN+U (U = 1 eV on Cr and 1 eV on V)", "before_relaxation": {"source": "a calculated one from the Alexandria database", "space_group": "P-3m1", "cell": {"a": 5.532, "c": 6.741}, "sites": [["Sr", "1a", 0, 0, 0], ["Sr", "2d", "1/3", "2/3", 0.3319], ["Cr", "1b", 0, 0, 0.5], ["V", "2d", "1/3", "2/3", 0.8294], ["O", "3e", 0.5, 0, 0], ["O", "6i", 0.1694, 0.8306, 0.6726]]}}, "values": {"formation_energy_eV_per_atom": -2.889, "energy_above_hull_meV_per_atom": 40, "band_gap_eV": 0.0, "states_at_fermi_level_per_eV_per_atom": 0.19, "unenhanced_sommerfeld_coefficient_mJ_per_K2_per_mol_of_atoms": 0.44, "density_g_per_cm3": 5.48, "volume_Å3_per_atom": 11.33, "magnetic_order": "ferrimagnetic", "kind_of_order_is_decided_in_this_method": true, "net_moment_μB_per_formula_unit": 2.0, "dimensions_of_bonding": 3, "is_polar": false, "nearest_neighbours_Å": {"V–O": 1.86, "Cr–O": 1.96, "Sr–O": 2.71}, "neighbours": {"Sr1": "12 O at 2.71 Å [SrO₁₂ cuboctahedron]", "Sr2": "12 O (3 at 2.71, 6 at 2.72 and 3 at 2.73 Å) [SrO₁₂ cuboctahedron]", "Cr": "6 O at 1.96 Å [CrO₆ octahedron]", "V": "6 O (3 at 1.86 and 3 at 1.94 Å) [VO₆ octahedron]", "O1": "2 V at 1.94 Å (180° apart) and 4 Sr at 2.71 Å", "O2": "1 V at 1.86 Å, 1 Cr at 1.96 Å (V–O–Cr 179°) and 4 Sr (1 at 2.71, 2 at 2.72 and 1 at 2.73 Å)"}, "shortest_distances_of_other_pairs_Å": {"Sr–V": 3.3, "Sr–Cr": 3.33, "Cr–V": 3.82, "Sr–Sr": 3.84, "V–V": 3.88}, "lowest_mixture_of_other_formulas": [{"formula": "Sr3V2O8", "space_group": "R-3m", "share_of_atoms": 0.433, "formation_energy_eV_per_atom": -3.057, "structure_is_from": "the Materials Project"}, {"formula": "SrVO3", "space_group": "Cmmm", "share_of_atoms": 0.333, "formation_energy_eV_per_atom": -2.951, "structure_is_by_analogy": true}, {"formula": "SrCr2O4", "space_group": "Pmmn", "share_of_atoms": 0.233, "formation_energy_eV_per_atom": -2.66, "structure_is_from": "the Materials Project"}], "energy_above_that_mixture_meV_per_atom": 40}, "notes_on_the_results": {"notes": ["Through its 12 O, Sr1 shares faces with 6 Sr, 2 Cr and 6 V, and corners with 12 Sr. Through its 12 O, Sr2 shares faces with 6 Sr, 3 Cr and 5 V, and corners with 12 Sr. Through its 6 O, Cr shares faces with 8 Sr, and corners with 6 V. Through its 6 O, V shares faces with 8 Sr, and corners with 3 Cr and 3 V (V–O–V 180°).", "Occupations of the d shells' natural orbitals, out of 1 for each spin, with U = 1 eV on Cr and 1 eV on V: Cr, majority 0.97 × 2, 0.96, 0.30 × 2 and minority 0.24 × 2, 0.14, 0.13 × 2; V, majority 0.42, 0.41, 0.38, 0.35, 0.34 and minority 0.33 × 2, 0.24 × 2, 0.23.", "The electrons with a U may settle in several states, and this is the lowest that a search found in this cell.", "The crystal comes out as a metal with its U, which suits insulators: a U favours moments, and an order of charges or orbitals that would open a gap can be missed."]}, "run_times": {"relaxation_and_ground_state": ["The learned potential PET-OMat, first guess at the structure, which DFT may not use (15 atoms): 11 s on 4 vCPUs (AMD EPYC).", "r²SCAN+U single point, 7 runs (15 atoms): from 13 s (36 k-points, spin-polarised, light settings) to 26 s (72 k-points, spin-polarised) on 4 vCPUs (AMD EPYC), summing to 2.1 min.", "r²SCAN+U single point, 13 runs (spin-polarised): from 10 s (15 atoms, 144 k-points, light settings) to 61 s (30 atoms, 288 k-points) on 16 vCPUs (AMD EPYC), summing to 5.0 min.", "r²SCAN+U search for the lowest filling of the orbitals, 3 runs (15 atoms, 18 k-points, spin-polarised, light settings): 15 s to 3.6 min each on 4 vCPUs (AMD EPYC), summing to 6.5 min.", "r²SCAN+U relaxation, 9 runs (spin-polarised): from 29 s (15 atoms, 240 k-points, 6 steps) to 2.2 min (30 atoms, 135 k-points, 10 steps) on 16 vCPUs (AMD EPYC), summing to 9.5 min.", "r²SCAN+U single point (15 atoms, 144 k-points, spin-polarised, light settings): 26 s on 16 vCPUs (AMD EPYC).", "r²SCAN+U single point with band energies, 3 runs (15 atoms, 576 k-points, spin-polarised): from 19 s (bands at 52 k-points) to 46 s (bands at 320 k-points) on 16 vCPUs (AMD EPYC), summing to 94 s.", "Together these used 5.0 vCPU-hours."]}}